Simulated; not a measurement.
{"formula": "Sc2IrGa", "space_group": "P4/mmm", "property": "electron–phonon coupling and superconductivity", "method": {"name": "An attempt at harmonic phonons and their coupling to the electrons by linear response in r²SCAN, without spin–orbit coupling", "program": "dft", "known_error": "In our tests, several metals that have been made had an imaginary phonon in PBEsol, and of the 48 that didn't, three had one in r²SCAN."}, "caution": "The crystal's structure or ground state is in some doubt; see the notes after the results.", "structure": {"cell": {"a": 3.264, "c": 6.613}, "sites": [["Sc", "2g", 0, 0, 0.2389], ["Ir", "1c", 0.5, 0.5, 0], ["Ga", "1d", 0.5, 0.5, 0.5]], "relaxed_in": "r²SCAN", "starting_structure": "a calculated one from the Open Quantum Materials Database"}, "values": {"electron_phonon_coupling_lambda": null, "superconducting_temperature_K": null}, "ground_state": {"method": "r²SCAN", "program": "dft", "energy_above_hull_meV_per_atom": 15, "magnetic_order": "none"}, "notes_on_the_results": {"notes": ["No value is given. In r²SCAN it has an imaginary harmonic phonon, of 3.2i meV at q = (0.5, 0, 0) in the reciprocal axes of the cell that is given. The crystal may distort, or be held by its atoms' own motion, or the functional may be wrong. A mode this small can also come from too few k-points. In that phonon, Ir has 41% of the atoms' mean square displacement, Ga 39% and Sc 19%. That displacement is 81% along c and 19% in the plane of a and b. Of the mean square motion between Ir and its nearest neighbours (Sc), 6% is along the bonds and the rest across them. There were 2 runs, in which the phonons' mesh, the k-points and the Fermi surface's mesh stood for supercells of the following widths. At 12, 35 and 95 Å, some phonons came out imaginary between the calculated wavevectors. At 13, 39 and 117 Å, a calculated phonon was imaginary, at 3.2i meV. Spin–orbit coupling is left out, which may matter with Ir.", "The remaining notes are on the crystal's structure and ground state.", "Learned potentials relaxed some other structures of this formula and put them higher, and DFT didn't calculate them, so one may still be lower."]}, "run_times": {"this_property": ["r²SCAN single point (4 atoms, 128 k-points): 3 s on 4 vCPUs (Intel Xeon Platinum 8488C).", "r²SCAN relaxation, 2 runs (4 atoms, 4 steps): 5 s (512 k-points) and 23 s (2,800 k-points) on 4 vCPUs.", "r²SCAN DFPT electron–phonon coupling with its ground state, Boltzmann resistivity and Eliashberg equations, completed despite an imaginary phonon (4 atoms, 486 k-points, 18-point q-mesh, 9,216-point fine k- and q-mesh): 44 min on 16 vCPUs (Intel Xeon).", "r²SCAN DFPT electron–phonon coupling with its ground state, Boltzmann resistivity and Eliashberg equations, stopped early after an imaginary phonon (4 atoms, 864 k-points, 32-point q-mesh): 94 s on 60 vCPUs (Intel Xeon).", "Together these used 13 vCPU-hours."]}}